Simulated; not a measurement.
{"formula": "K4P4O8N4H4·4H2O", "space_group": "P2_1/c", "property": "effective masses", "method": {"name": "r²SCAN without spin–orbit coupling or phonons, as the bare bands' conductivity masses, averaged over each edge's carriers at 300 K", "program": "The DFT code and BoltzTraP2 26.3.1", "known_error": "We have no test on bands as narrow as its holes', whose masses depend strongly on the functional, and whose real carriers often hop as small polarons, while in our tests the electrons' masses of 12 semiconductors were 8% off HSE06's."}, "notes": ["A carrier's mass is the harmonic mean over directions.", "The distance to the next band is the least at one k-point, among the states within 0.1 eV of the edge.", "A density-of-states mass gives the effective density of states at 300 K, and can lie under the conductivity mass where a band isn't parabolic.", "Values are capped at 50 mₑ. A heavier mass is only rough, and the interpolation's noise can make it far too light.", "Coordinates of k are in the reciprocal axes of the conventional cell.", "The remaining notes are on the crystal's structure and ground state.", "A real form can lie above another if it is made at high pressure or temperature. DFT can also misrank two forms, as r²SCAN puts rutile above anatase, and hcp Co above bcc.", "The gap in r²SCAN is typically 20 to 30% too narrow, by our tests."], "structure": {"cell": {"a": 6.774, "b": 10.275, "c": 13.471, "beta": 116.05}, "sites": [["K", "4e", 0.1841, 0.1576, 0.434], ["K", "4e", 0.3128, 0.6765, 0.7873], ["P", "4e", 0.2515, 0.0289, 0.8162], ["P", "4e", 0.2939, 0.6234, 0.5206], ["O", "4e", 0.1097, 0.6619, 0.5496], ["O", "4e", 0.1439, 0.16, 0.7813], ["O", "4e", 0.1943, 0.5737, 0.228], ["O", "4e", 0.2678, 0.2105, 0.1431], ["O", "4e", 0.4003, 0.5343, 0.0916], ["O", "4e", 0.4138, 0.7289, 0.4929], ["N", "4e", 0.1817, 0.5188, 0.4157], ["N", "4e", 0.474, 0.5397, 0.6306], ["H", "4e", 0.0692, 0.0419, 0.9234], ["H", "4e", 0.128, 0.1878, 0.0807], ["H", "4e", 0.2235, 0.2474, 0.696], ["H", "4e", 0.3302, 0.5495, 0.1408], ["H", "4e", 0.3939, 0.619, 0.0571], ["H", "4e", 0.4077, 0.0431, 0.1464]], "relaxed_in": "r²SCAN", "starting_structure": "a measured one from the Crystallography Open Database"}, "values": {"electron_mass_mₑ": 0.57, "electron_masses_by_direction_mₑ": {"at 11° from c": 0.58, "across that direction": 0.56}, "electron_density_of_states_mass_mₑ": 0.56, "effective_density_of_conduction_states_at_300_K_per_cm3": 1.1e+19, "conduction_bottom_at": "Γ", "distance_to_the_next_conduction_band_eV": 0.79, "hole_mass_mₑ": 46, "hole_masses_by_direction_mₑ": {"along a": 16, "normal to the ab plane": "over 50", "along b": "over 50"}, "hole_density_of_states_mass_mₑ": 17, "effective_density_of_valence_states_at_300_K_per_cm3": 1.8e+21, "valence_top_at": "zone-boundary point k = (0.5, 0, 0)", "distance_to_the_next_valence_band_eV": 0.0}, "ground_state": {"method": "r²SCAN", "program": "dft", "energy_above_hull_meV_per_atom": 65, "magnetic_order": "none"}, "notes_on_the_results": {"notes": ["Holes, whose edge lies at the zone-boundary point k = (0.5, 0, 0): 16.1 mₑ along a, 560 normal to the ab plane and 730 along b, with a harmonic mean of 46.0. Their density-of-states mass, with all bands and valleys, is 17.1 mₑ. At the edge's own wavevector, the next band lies 0.02 eV lower. Among the states within 0.1 eV of the edge, that vertical distance falls to zero.", "The remaining notes are on the crystal's structure and ground state.", "The crystal lies 65 meV per atom above another structure of this formula, one from the Materials Project in space group P2_1/c too but with its atoms arranged differently."]}, "run_times": {"this_property": ["r²SCAN single point with band energies, 5 runs (72 atoms, 12 k-points): from 32 s (bands at 25 k-points) to 2.5 min (bands at 320 k-points) on 16 vCPUs (Intel Xeon), summing to 9.2 min.", "BoltzTraP2, band interpolation and Boltzmann transport (72 atoms, 4 bands, 237 irreducible k-points): 3 s on 4 vCPUs (AMD EPYC).", "Together these used 2.5 vCPU-hours."]}}